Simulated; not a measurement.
{"formula": "Sb8Se3S9", "space_group": "P-1", "property": "point defect", "of": {"defect": "N on Se's site", "site": ["Se", "2i", 0.2711, 0.3048, 0.2863]}, "method": {"name": "r²SCAN+rVV10 supercell at one k-point, searched from several starting structures in PBEsol, corrected for its size, and set against HSE06's band edges", "program": "VASP 6.6.1, with our DFT code for the band edges and the permittivity, and pydefect 0.10.1 for the correction", "known_error": "Twenty-four acceptors' levels were 0.26 eV from measured ones on average, and mostly too deep; formation energies were 0.5 eV off for Schottky and Frenkel pairs, nearly all in halides, and a like calculation of neutral oxygen vacancies was 0.8 eV off."}, "notes": ["Charges from +1 to −1 were calculated, in a supercell of 80 atoms whose images lie 12.2 Å apart. There, at one mean-value k-point, away from Γ, VASP relaxed nine defect structures with PBEsol, and then, with r²SCAN+rVV10, the best at each charge that the defect held. A relaxation stops, often at its first step in the second functional, once it is predicted to gain under 4 meV more in the first or 8 meV in the second, and that gain is counted. One that runs out of steps may have up to 50 meV left. The size correction (after Kumagai and Oba) uses a static permittivity of 12 to 106 by axis. Of three sites it is on the one that is lowest at a charge of −1, by 0.03 and 0.10 eV in PBEsol. Its other charges were started only there, and on another site its levels may differ.", "N₂ is taken as no richer than at 1000 K and 1 bar, and all else is at 0 K.", "Only the nearest neighbours are listed, so longer bonds may be left out.", "The remaining notes are on the crystal's structure and ground state.", "The gap in r²SCAN+rVV10 is typically 20 to 30% too narrow, by our tests."], "caution": "Some of these results are doubtful; see the notes after them.", "values": {"host_band_gap_eV": 1.68, "stable_charges": [1, -1], "further_charges_may_be_stable": true, "transition_levels": [{"charges": "+1/-1", "above_valence_band_eV": 0.15, "below_conduction_band_eV": 1.53}], "formation_energy_with_fermi_level_at_valence_band_top_eV": {"+1": 2.77, "-1": 3.07}, "formation_energy_with_fermi_level_in_mid_gap_eV": 2.23, "growth_for_these_energies": {"favours_the_defect": "most", "chemical_potentials_from_elements_at_0_K_eV": {"N": -1.03, "Se": -0.48}, "in_equilibrium_with": ["N₂ gas at 1000 K and 1 bar", "elemental Sb", "solid Sb₂S₃ from the Materials Project"]}}, "structure": {"cell": {"a": 7.746, "b": 11.295, "c": 12.222, "alpha": 90.31, "beta": 108.35, "gamma": 90}, "sites": [["Sb", "2i", 0.0511, 0.4671, 0.3536], ["Sb", "2i", 0.113, 0.3342, 0.9701], ["Sb", "2i", 0.1396, 0.8228, 0.5312], ["Sb", "2i", 0.2049, 0.96, 0.1508], ["Sb", "2i", 0.3083, 0.0334, 0.8532], ["Sb", "2i", 0.3606, 0.168, 0.473], ["Sb", "2i", 0.3928, 0.6721, 0.0293], ["Sb", "2i", 0.4448, 0.5336, 0.6462], ["Se", "2i", 0.0186, 0.1958, 0.7832], ["Se", "2i", 0.0961, 0.8691, 0.944], ["Se", "2i", 0.2711, 0.3048, 0.2863], ["S", "2i", 0.0633, 0.0613, 0.3783], ["S", "2i", 0.1461, 0.3757, 0.5458], ["S", "2i", 0.187, 0.5591, 0.1204], ["S", "2i", 0.2284, 0.6893, 0.7044], ["S", "2i", 0.3143, 0.4431, 0.8739], ["S", "2i", 0.3492, 0.6203, 0.4515], ["S", "2i", 0.3983, 0.1231, 0.0468], ["S", "2i", 0.4345, 0.9414, 0.6212], ["S", "2i", 0.4776, 0.8063, 0.2051]], "relaxed_in": "r²SCAN+rVV10", "starting_structure": "an ordered model of a disordered alloy, made by putting other elements into a structure from the Materials Project or the Crystallography Open Database and relaxing it with the learned potential PET-OMat"}, "ground_state": {"method": "r²SCAN+rVV10", "program": "our DFT code", "energy_above_hull_meV_per_atom": 4, "magnetic_order": "none"}, "notes_on_the_results": {"notes": ["Aligned by the mean electrostatic potential, HSE06's valence-band top lies 0.23 eV below r²SCAN+rVV10's, and its conduction-band bottom 0.16 eV above r²SCAN+rVV10's, whose gap is 1.29 eV with the supercell's settings. These values leave out spin–orbit coupling, which narrows the ground state's gap by 0.04 eV. Unless it is said below, a deep level stays put while those edges move, so its depth changes by that edge's shift.", "The level (+1/−1) is where those two charges cross, but the charge 0 may be stable between them, since the search for a trapped hole found only one that has at most a quarter of its orbital on any one atom, and whose depth this method can't give. The charge of +1 may not be stable at all, since the state at a charge of 0 may lie lower.", "At a charge of −1, it has 3 Sb at 2.11 Å, where Se had 3 Sb at 2.67 to 2.79 Å, and lies 0.7 Å off the site. At a charge of +1, it has 3 Sb at 2.01 to 2.15 Å, where Se had 3 Sb at 2.67 to 2.79 Å, and lies 0.5 Å off the site, and one Sb atom has moved 0.7 Å towards the defect's site.", "These energies put the crystal 4 meV per atom above its competing phases of other formulas, which is within the functional's error, so it is taken as level with them, which narrows the chemical potentials' range or fixes them.", "These further numbers aren't settled. At a charge of 0 the search for a trapped hole found one that is bound by 0.08 eV, but only 23% of it lies on its leading atom. The distortion that traps the hole costs 0.35 eV, so that its light would peak at 1.25 eV."]}, "run_times": {"this_property": ["Our DFT code, r²SCAN single point, 2 runs (40 atoms): 12 s (12 k-points) and 31 s (45 k-points) on 16 vCPUs (AMD EPYC).", "Our DFT code, r²SCAN single point with band energies, 6 runs (40 atoms): from 18 s (12 k-points, bands at 15 k-points) to 62 s (12 k-points, bands at 69 k-points) on 16 vCPUs (AMD EPYC), summing to 3.8 min.", "Our DFT code, HSE06 single point with band energies (40 atoms, 6 k-points, bands at 5 k-points): 7.8 min on 32 vCPUs (AMD EPYC).", "Our DFT code, r²SCAN DFPT Γ-point phonons, permittivity and Born charges with their ground state (40 atoms, 24 k-points, further k-points of its own for the field's response): 13 min on 16 vCPUs (AMD EPYC).", "Our DFT code, r²SCAN DFPT Γ-point phonons with their ground state (40 atoms, 90 k-points): 33 min on 16 vCPUs (AMD EPYC).", "pydefect, finite-size charge corrections, 15 runs: 2 to 4 s each on 4 vCPUs, summing to 50 s.", "Its runs, timed or not, include those on the perfect crystal, and any on an element, but not those behind its hull of competing phases."]}}